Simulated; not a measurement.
{"series": "Loss of NHMe from P(NHMe)Z2 as a radical, in the gas", "what_changes": "the ligand Z, which stays", "about": "These values are gathered from the members' own records, and the series may have further members that aren't given here. A pair of members is compared in the methods that have both. The methods disagree on it if two put it in opposite orders, each by more than any stated margin, and it's otherwise too close to tell if one is within that margin. Signs are counted likewise. A percentage is null where the mean size is within the margin. Agreement between methods doesn't show that they're right.", "quantities": [{"quantity": "the reaction's enthalpy at 298 K, in kJ/mol", "methods_and_checks": ["Single points, in Gaussian bases, on PBE0-D3(BJ) structures, with shared vibrational and spin–orbit terms. CCSD(T) is in a triple-zeta basis, with MP2's correction to quadruple zeta. A member may never have been made. The check that follows covers only the members that are marked as within it. On 36 measured main-group bond enthalpies (nearly all to H, halogens or alkyls, and none of them to Ga or In), ωB97M-V is off by a mean of 10 kJ/mol (3.1%), and passes the marks that were set beforehand."], "members": [{"member": "PH2(NHMe) (Z = H)", "ωB97M-V": 305.9, "PBE0-D3(BJ)": 291.3, "r²SCAN-D4": 273.5, "ωB97M(2)": 308.0, "CCSD(T)": 297.7}, {"member": "PMe2(NHMe) (Z = Me)", "ωB97M-V": 319.7, "PBE0-D3(BJ)": 301.7, "r²SCAN-D4": 285.1, "ωB97M(2)": 322.7, "CCSD(T)": 314.2}, {"member": "PCl2(NHMe) (Z = Cl)", "ωB97M-V": 328.5, "PBE0-D3(BJ)": 311.5, "r²SCAN-D4": 297.1, "ωB97M(2)": 331.9, "CCSD(T)": 323.2}, {"member": "P(NHMe)3 (Z = NHMe, methylamido)", "ωB97M-V": 323.6, "PBE0-D3(BJ)": 307.0, "r²SCAN-D4": 291.8, "ωB97M(2)": 328.0, "CCSD(T)": 322.1}], "agreement": {"margin": 4.0, "all methods": {"on_each_member's_sign": {"agree": 4, "disagree": 0}, "on_each_pair's_order": {"agree": 4, "disagree": 0, "too_close_to_tell": 2}}, "PBE0-D3(BJ) against ωB97M-V": {"on_each_member's_sign": {"agree": 4, "disagree": 0}, "on_each_pair's_order": {"agree": 5, "disagree": 0, "too_close_to_tell": 1}, "mean_difference": -16.5, "mean_absolute_difference_as_percent_of_the_mean_size": 5.2, "mean_absolute_difference_in_changes_between_members_as_percent_of_their_mean_size": 14.8}, "r²SCAN-D4 against ωB97M-V": {"on_each_member's_sign": {"agree": 4, "disagree": 0}, "on_each_pair's_order": {"agree": 5, "disagree": 0, "too_close_to_tell": 1}, "mean_difference": -32.5, "mean_absolute_difference_as_percent_of_the_mean_size": 10.2, "mean_absolute_difference_in_changes_between_members_as_percent_of_their_mean_size": 14.2}, "ωB97M(2) against ωB97M-V": {"on_each_member's_sign": {"agree": 4, "disagree": 0}, "on_each_pair's_order": {"agree": 4, "disagree": 0, "too_close_to_tell": 2}, "mean_difference": 3.22, "mean_absolute_difference_as_percent_of_the_mean_size": 1.0, "mean_absolute_difference_in_changes_between_members_as_percent_of_their_mean_size": 10.2}, "CCSD(T) against ωB97M-V": {"on_each_member's_sign": {"agree": 4, "disagree": 0}, "on_each_pair's_order": {"agree": 4, "disagree": 0, "too_close_to_tell": 2}, "mean_difference": -5.12, "mean_absolute_difference_as_percent_of_the_mean_size": 1.6, "mean_absolute_difference_in_changes_between_members_as_percent_of_their_mean_size": 28.3}}}, {"quantity": "the length of the bond that breaks, in Å", "methods_and_checks": ["Relaxed in PBE0-D3(BJ), in the DFT code. On 33 measured gas-phase bond lengths, PBE0-D3(BJ) is off by a mean of 0.009 Å (0.5%), and passes the marks that were set beforehand."], "members": [{"member": "PH2(NHMe) (Z = H)", "PBE0-D3(BJ)": 1.695}, {"member": "PMe2(NHMe) (Z = Me)", "PBE0-D3(BJ)": 1.7}, {"member": "PCl2(NHMe) (Z = Cl)", "PBE0-D3(BJ)": 1.654}, {"member": "P(NHMe)3 (Z = NHMe, methylamido)", "PBE0-D3(BJ)": 1.725}]}]}